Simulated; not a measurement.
{"formula": "C8H9NO3", "space_group": "P-1", "property": "spin–orbit splittings at the band edges", "method": {"name": "r²SCAN with spin–orbit coupling", "program": "dft", "known_error": "In our tests on 11 semiconductors with no atom heavier than tellurium, r²SCAN's split-off energies were typically 5% under the measured ones (in Carrier and Wei, arXiv:cond-mat/0403409), while its gaps are usually too narrow, and its spin splittings have had only one test against measurement (Sakano et al., arXiv:1205.3005)."}, "notes": ["The bands, and so the gap, were made self-consistent with spin–orbit coupling, with no atom moved.", "The crystal has an inversion, which with time reversal keeps every level twofold, so no band's spins are split.", "Coordinates of k are in the reciprocal axes of the conventional cell.", "The remaining notes are on the crystal's structure and ground state.", "In a crystal of molecules, the gap in r²SCAN+rVV10 was typically 35 to 45% narrower than by G₀W₀ in our tests."], "values": {"r²SCAN_gap_without_the_coupling_eV": 2.72, "r²SCAN_gap_with_the_coupling_eV": 2.72, "valence_top_at": "near k = (0.04, 0.29, −0.04)", "conduction_bottom_at": "Γ", "valence_spin_splitting_meV": 0, "valence_spin_splitting_coefficient_α_eV_Å": 0, "conduction_spin_splitting_meV": 0, "conduction_spin_splitting_coefficient_α_eV_Å": 0}, "structure": {"cell": {"a": 6.997, "b": 7.274, "c": 7.712, "alpha": 98.72, "beta": 97.81, "gamma": 109.29}, "sites": [["C", "2i", 0.0125, 0.2206, 0.2695], ["C", "2i", 0.0377, 0.7174, 0.8813], ["C", "2i", 0.0809, 0.2836, 0.9842], ["C", "2i", 0.0894, 0.7813, 0.575], ["C", "2i", 0.246, 0.222, 1.0052], ["C", "2i", 0.2912, 0.1449, 0.1611], ["C", "2i", 0.4128, 0.3367, 0.7612], ["C", "2i", 0.437, 0.6953, 0.3507], ["H", "2i", 0.0171, 0.3266, 0.5418], ["H", "2i", 0.042, 0.3328, 0.8634], ["H", "2i", 0.1343, 0.9276, 0.5396], ["H", "2i", 0.1685, 0.669, 0.8946], ["H", "2i", 0.2261, 0.7435, 0.6073], ["H", "2i", 0.3831, 0.5697, 0.415], ["H", "2i", 0.3075, 0.7174, 0.2725], ["H", "2i", 0.4582, 0.1277, 0.8964], ["H", "2i", 0.4849, 0.1706, 0.5441], ["O", "2i", 0.1725, 0.1534, 0.2883], ["O", "2i", 0.3277, 0.4574, 0.7416], ["O", "2i", 0.4221, 0.0703, 0.1886], ["N", "2i", 0.3757, 0.2188, 0.8843]], "relaxed_in": "r²SCAN+rVV10", "starting_structure": "a measured one from the Crystallography Open Database"}, "ground_state": {"method": "r²SCAN+rVV10", "program": "dft", "energy_above_hull_meV_per_atom": 186, "magnetic_order": "none"}, "notes_on_the_results": {"notes": ["Without the coupling, neither edge is a threefold level that lies clear of the other bands, so no split-off energy is given.", "The remaining notes are on the crystal's structure and ground state.", "Its volume ends 6% smaller than in the measured structure from which it began. The calculation leaves out thermal and zero-point expansion."]}, "run_times": {"this_property": ["r²SCAN single point, 2 runs (42 atoms): 6 s (36 k-points) and 16 s (120 k-points) on 16 vCPUs (Intel Xeon).", "r²SCAN single point with band energies, 2 runs (42 atoms, 36 k-points): 7 s (bands at 31 k-points) and 17 s (bands at 139 k-points) on 16 vCPUs.", "r²SCAN+SOC single point with band energies (42 atoms, 36 k-points, with a search for the band edges over many further k-points): 15 s on 16 vCPUs (AMD EPYC).", "Together these used 16 vCPU-minutes."]}}